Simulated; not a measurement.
{"formula": "Y4BiS2", "space_group": "Cmcm", "property": "Bader charges", "method": {"name": "r²SCAN+rVV10, with Bader's analysis of an all-electron density by linearised augmented plane waves (LAPW), on the structure that was relaxed by PAW", "program": "The DFT code, after a first analysis in the DFT code", "known_error": "LAPW is used since a first analysis by PAW showed a very flat density between the atoms. There a small change of the density can create, remove or multiply the electrons outside the atoms, and the DFT code warns that even a small error or strain can change an atom's charge by over 1 e. We give no figure for LAPW's own error, and these values are for one functional, one volume and one k-mesh, and for its default basis. A larger basis can still change or remove a faint maximum."}, "notes": ["Sites are numbered by element in the order of the structure's list, and are given only where an element's atoms differ by 0.05 e or more.", "A Bader charge is not an oxidation state: in a salt it's usually smaller, and in an alloy it also counts how the atoms share the space.", "Our own script averages the atoms' charges, and gives any maximum of the density on a bond between two like atoms of a non-metal or metalloid to those atoms.", "Electrons between the atoms, as in an electride, count as an atom's unless the density has a maximum there.", "The values leave out spin–orbit coupling."], "values": {"mean_charges_e": {"Y": 1.41, "Bi": -1.96, "S": -1.85}, "charges_of_unlike_sites_e": {"Y1": 1.61, "Y2": 1.38, "Y3": 1.33}, "mean_basin_volumes_Å3": {"Y": 18.8, "Bi": 44.1, "S": 27.7}}, "structure": {"cell": {"a": 4.073, "b": 12.892, "c": 13.323}, "sites": [["Y", "4a", 0, 0, 0], ["Y", "4c", 0, 0.4305, 0.25], ["Y", "8f", 0, 0.263, 0.6136], ["Bi", "4c", 0, 0.1108, 0.25], ["S", "8f", 0, 0.3682, 0.059]], "relaxed_in": "r²SCAN+rVV10", "starting_structure": "a calculated one from the Alexandria database"}, "ground_state": {"method": "r²SCAN+rVV10", "program": "dft", "energy_above_hull_meV_per_atom": 4, "magnetic_order": "none"}, "notes_on_the_results": {"notes": ["LAPW finds no maxima of the density that belong to no atom, but a small change of the density could create some.", "A run by PAW on the same build, with a cutoff of 700 eV, has no electrons outside the atoms, and the same charges within 0.01 e."]}, "run_times": {"this_property": ["r²SCAN+rVV10 single point with Bader charges (14 atoms, 288 k-points): 23 s on 16 vCPUs (AMD EPYC).", "r²SCAN+rVV10 all-electron LAPW single point with Bader charges (14 atoms, 288 k-points): 3.3 min on 4 vCPUs (Intel Xeon).", "r²SCAN+rVV10 single point with Bader charges (14 atoms, 288 k-points, 700 eV cutoff): 9.6 min on 4 vCPUs (Intel Xeon).", "Together these used 58 vCPU-minutes."]}}